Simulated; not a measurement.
{"formula": "Cu15Al4Ge", "space_group": "P4/mmm", "property": "optical response and colour of a metal", "method": {"name": "r²SCAN", "program": "dft", "known_error": "In our tests on 21 metals, its reflectance near 633 nm missed the measured one by 4 percentage points in the median, but by 19 to 28 in copper, TiN and AuAl₂, and in an earlier test by 38 in VN."}, "notes": ["The spectrum is that of independent particles, without local fields or spin–orbit coupling. The free electrons' damping isn't calculated, but taken as 0.1 eV. The transitions between bands are smeared by 0.1 eV, and their lifetimes, which would smooth peaks and dips, are left out.", "A reflectance is a flat surface's at normal incidence, and the colour is that of its mirror reflection in daylight. They and ε are means over polarisations. The film is free-standing and has that mean ε, and the sunlight is AM1.5G. The sphere is far smaller than the wavelength, and a value for a range is a mean over photon energy. The dip is the lowest clear local minimum from 390 to 750 nm, and its place is only rough.", "r²SCAN puts the filled d bands of Cu too high, so any transitions from them begin too low, in a true metal by some tenths of an eV.", "The lowest plasmon is taken as the first energy at which ε₁ rises through zero with an ε₂ under 2, or under 5 if that zero is sharp. The strongest peak of energy loss can lie far higher. Over 8 eV ε₁ often grazes zero, so the plasmon can be many eV wide, and another zero could have counted. Its energy hasn't been tested against measurement."], "structure": {"cell": {"a": 3.65, "c": 18.201}, "sites": [["Cu", "1a", 0, 0, 0], ["Cu", "2e", 0, 0.5, 0.5], ["Cu", "2g", 0, 0, 0.2003], ["Cu", "2g", 0, 0, 0.4002], ["Cu", "4i", 0, 0.5, 0.1009], ["Cu", "4i", 0, 0.5, 0.3006], ["Al", "2h", 0.5, 0.5, 0.2012], ["Al", "2h", 0.5, 0.5, 0.4005], ["Ge", "1c", 0.5, 0.5, 0]], "relaxed_in": "r²SCAN", "starting_structure": "a calculated one from the Alexandria database"}, "values": {"unscreened_plasma_energy_of_free_electrons_eV": 7.57, "least_unscreened_plasma_energy_over_polarisations_eV": 6.92, "polarisation_of_plasmon_and_onset": "across c", "lowest_plasmon_eV": 16.86, "interband_onset_eV": null, "reflectance_percent": {"450 nm": 48, "550 nm": 52, "633 nm": 82, "650 nm": 83}, "permittivity_at_633_nm": {"ε1": -12, "ε2": 5.0}, "dip_in_reflectance": {"wavelength_nm": 440, "reflectance_percent": 48}, "interband_ε2": {"0.5 eV": 63, "0.75 eV": 20, "1 eV": 10, "1.25 eV": 6.4, "1.5 eV": 6.6, "2 eV": 4.1, "3 eV": 11, "5 eV": 6.8}, "plasmonic_quality_−ε1/ε2_at_633_nm": 2.4, "colour_CIELAB": {"L*": 81, "a*": 15, "b*": 10, "C*": 18}, "sunlight_absorbed_by_an_opaque_piece_percent": 23, "daylight_through_a_10_nm_film_percent": 47, "width_of_hyperbolic_range_eV": 0.0, "absorption_of_a_small_sphere_in_water_um2_per_um3": {"400 to 700 nm": 25, "700 to 1350 nm": 1.8}, "mean_interband_ε2_from_800_to_2500_nm": 16}, "ground_state": {"method": "r²SCAN", "program": "dft", "energy_above_hull_meV_per_atom": 18, "magnetic_order": "none"}, "notes_on_the_results": {"notes": ["The free electrons' plasma energy is 7.57 eV (7.9 across c and 6.9 along c). The plasmon is given for light polarised across c, where the crystal conducts best. With the transitions between bands, the lowest plasmon lies at 16.86 eV, where that polarisation's ε₁ rises through zero and ε₂, with the free electrons' part, is 0.92.", "Up to 8 eV, the mean ε₂ of the transitions between bands has local peaks of 11 at 3.1 eV and 7.2 at 5.3 eV. For light polarised across c, the ε₂ of the transitions between bands is already over 1 at 0.3 eV, the lowest energy that is looked at, so no onset is given. A clear window, in which it stays under 1 just above the plasmon, is looked for only where the plasmon lies under 5 eV.", "At 633 nm, depending on the polarisation, it reflects 80% across c and 85% along c, a contrast of 4 points by the unrounded values.", "Between 0.5 and 5 eV, a small sphere of it in water absorbs with its most prominent peak at 2.18 eV, where its cross-section for each volume is 35 μm² per μm³ and ε is −4.8 + 5.8i for the polarisation that absorbs most. By 5 eV that cross-section has risen further, to 67. The sphere's plasmon needs ε₁ near −3.5 and a small ε₂."]}, "run_times": {"this_property": ["r²SCAN single point with independent-particle optics (20 atoms, 288 k-points, 238 bands, k·p interpolation between the k-points): 12 min on 4 vCPUs (Intel Xeon)."]}}